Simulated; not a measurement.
{"formula": "Sr2Sc2O5", "space_group": "C2/m", "property": "Seebeck coefficient against doping and temperature", "of": {"carriers": "holes"}, "method": {"name": "Boltzmann equation at a constant relaxation time, on HSE06's bands with spin–orbit coupling, as our own script fitted them to its levels and r²SCAN's", "program": "The DFT code and BoltzTraP2 26.3.1", "known_error": "In our only tests with gaps over 1 eV in r²SCAN, on three oxides and TiCoSb, whose gaps reach 2.2 eV, it fell short of all 14 measured coefficients, typically by a third."}, "notes": ["BoltzTraP2 interpolated the bands from 406 k-points that symmetry leaves distinct, and misses further points near the edges by about 2 meV.", "Each mass is that of one parabolic band with as many holes and the same conductivity or Seebeck coefficient.", "The values without an axis are for grains of all orientations side by side. In so low a symmetry the axes are the conductivity's principal ones, which are found anew at each doping and temperature.", "While one sign of carrier conducts, the coefficient depends on how the relaxation time changes with energy, and not on its length. The second set of values has scattering in proportion to the density of states, which in doped crystals missed measurements by more, nearly always falling short, and sometimes had the wrong sign.", "Doping only moves the Fermi level in the static crystal's bands, which is crude at 10²¹ per cm³. Phonon drag and polarons are left out, and whether the crystal can be so doped or so heated isn't calculated.", "The remaining notes are on the crystal's structure and ground state.", "The gap in r²SCAN is typically 20 to 30% too narrow, by our tests."], "caution": "Some of these results are doubtful; see the notes after them.", "values": {"net_doping_per_cm3": [1e+18, 1e+19, 1e+20, 1e+21], "seebeck_coefficient_microvolt_per_K": {"300 K": [643, 446, 256, 104], "600 K": [752, 553, 357, 174], "900 K": [811, 612, 415, 224]}, "seebeck_coefficient_with_scattering_by_density_of_states_microvolt_per_K": {"300 K": [556, 359, 173, 37], "600 K": [667, 469, 273, 95], "900 K": [732, 534, 337, 147]}, "seebeck_coefficient_by_axis_microvolt_per_K": {"best conducting": {"300 K": [642, 444, 254, 103], "600 K": [746, 548, 351, 166], "900 K": [799, 600, 403, 210]}, "second": {"300 K": [634, 436, 246, 116], "600 K": [783, 584, 388, 206], "900 K": [844, 646, 448, 257]}, "third": {"300 K": [666, 469, 276, 95], "600 K": [751, 553, 357, 180], "900 K": [832, 634, 437, 251]}}, "conductivity_over_relaxation_time_1e18_per_ohm_m_s": {"300 K": [0.017, 0.17, 1.6, 14], "600 K": [0.012, 0.12, 1.2, 9.9], "900 K": [0.0082, 0.082, 0.81, 7.3]}, "conductivity_over_relaxation_time_by_axis_1e18_per_ohm_m_s": {"best conducting": {"300 K": [0.038, 0.37, 3.6, 30], "600 K": [0.025, 0.25, 2.5, 21], "900 K": [0.017, 0.17, 1.7, 15]}, "second": {"300 K": [0.0074, 0.074, 0.71, 5.4], "600 K": [0.0048, 0.048, 0.48, 4.5], "900 K": [0.004, 0.04, 0.39, 3.7]}, "third": {"300 K": [0.0057, 0.057, 0.58, 5.4], "600 K": [0.0048, 0.048, 0.47, 4.0], "900 K": [0.0035, 0.035, 0.35, 3.2]}}, "fermi_level_below_the_valence_band_top_eV": {"300 K": [-0.12, -0.06, 0.0, 0.09], "600 K": [-0.32, -0.2, -0.08, 0.05], "900 K": [-0.56, -0.38, -0.2, -0.01]}, "conductivity_mass_in_electron_masses": {"300 K": [1.7, 1.7, 1.7, 2.1], "600 K": [2.4, 2.4, 2.4, 2.8], "900 K": [3.4, 3.4, 3.5, 3.9]}, "seebeck_mass_in_electron_masses": {"300 K": [3.2, 3.2, 3.3, 3.8], "600 K": [3.7, 3.7, 3.7, 3.8], "900 K": [3.9, 3.9, 3.9, 3.9]}, "highest_power_factor_over_relaxation_time_1e10_W_per_m_K2_s": {"300 K": 15, "600 K": 30, "900 K": 37}, "doping_at_that_power_factor_per_cm3": {"300 K": 6e+20, "600 K": 1e+21, "900 K": 1e+21}, "seebeck_coefficient_at_that_power_factor_microvolt_per_K": {"300 K": 136, "600 K": 174, "900 K": 224}, "gap_of_these_bands_eV": 5.26}, "structure": {"cell": {"a": 11.486, "b": 4.15, "c": 6.101, "beta": 114.1}, "sites": [["Sr", "4i", 0.3861, 0, 0.6888], ["Sc", "4i", 0.1429, 0, 0.8654], ["O", "2a", 0, 0, 0], ["O", "4i", 0.1483, 0, 0.5502], ["O", "4i", 0.3387, 0, 0.0712]], "relaxed_in": "r²SCAN", "starting_structure": "a calculated one from the Alexandria database"}, "ground_state": {"method": "r²SCAN", "program": "dft", "energy_above_hull_meV_per_atom": 92, "magnetic_order": "none"}, "notes_on_the_results": {"notes": ["The bands are r²SCAN's, corrected by a fit to HSE06's own levels at 55 k-points. Near the edges the fit misses a point that is left out of it by about 5 meV, on average.", "The bands have a gap of 5.26 eV, against a gap of 4.14 eV in r²SCAN with spin–orbit coupling.", "Within 0.3 eV of their top, the valence bands have maxima at the zone-boundary point k = (0, 0, 0.5) (one valley), at Γ (one valley, 0.03 eV lower), at the zone-boundary point k = (0.5, 0.5, 0) (2 valleys, 0.17 eV lower) and at a point near k = (0.24, 0.2, −0.29) (2 valleys, 0.29 eV lower). Here k is in the reciprocal axes of the conventional cell. Valleys with a barrier of under 15 meV between them count as one.", "The highest power factor is sought among the dopings of 10¹⁷ to 10²¹ per cm³ that give the coefficient the carriers' own sign, and leave the Fermi level within 0.5 eV of the gap. At 600 and 900 K it is still rising at one of those limits."]}, "run_times": {"this_property": ["r²SCAN+SOC single point with band energies, 6 runs (9 atoms, 72 k-points): from 8 s (bands at 15 k-points) to 18 s (bands at 98 k-points) on 16 vCPUs, summing to 79 s.", "Gaussian-process model of a hybrid's correction to the bands, 3 runs: 2 to 3 s each on 4 vCPUs (AMD EPYC), summing to 7 s.", "HSE06+SOC single point with band energies, 2 runs (9 atoms, 45 k-points, light settings): 52 s (bands at 18 k-points) and 57 s (bands at 22 k-points) on 16 vCPUs (AMD EPYC).", "BoltzTraP2, band interpolation and Boltzmann transport (9 atoms, 9 bands, 406 irreducible k-points): 11 s on 4 vCPUs (Intel Xeon).", "BoltzTraP2, band interpolation and search for valleys (9 atoms, 9 bands, 406 irreducible k-points): 6 s on 4 vCPUs (Intel Xeon).", "Together these used 52 vCPU-minutes."]}}